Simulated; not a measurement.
{"material": "amorphous SiO₂/largely crystalline HfO₂ with an oxide layer of 50% Sc and 50% Sr", "family": "dipole layers between amorphous silica and largely crystalline hafnia", "design": {"dopant": "Sr", "codopant": "Sc", "share": 50}, "added_cations_1e14_per_cm2": {"Sc": 3.63, "Sr": 3.63}, "method": "Learned potentials made this structure. NEP89 quenched the two films, and PET-MAD relaxed them, and then, with every mass set to 25 u, melted the middle of the stack at 5000 K, held it at 3200 K for 4.5 ps, cooled it to 1400 K in 9 ps and then to 100 K, and relaxed it. r²SCAN at 500 eV (PAW, Γ point, dipole correction) then relaxed it for up to 12 steps, towards 0.12 eV/Å. Atoms tagged 0 stayed where the potentials put them, and those tagged 2 moved as one body. The undoped stacks' and crystalline oxides' values were calculated beforehand in the DFT code, with the same PAW files. A threshold shift is the vacuum step of a blank, which is the same stack with a layer of HfO₂, less this stack's.", "check_against_measurements": "This method missed its check: for six elements, differences between mean shifts were 0.32 V off, where 0.25 was allowed and predicting no change gives 0.44. That supports a large change's direction, and not its size. The other quantities are unchecked. Measured with Sc alone, in other stacks: −0.05 V for a whole film of its oxide, with fixed charge taken out (Adachi et al., ECS Transactions 11(4), 157, 2007). Measured with Sr alone, in other stacks: the most negative of five caps of unknown dose (Kirsch et al., Applied Physics Letters, 2008), whose shifts were 0.25 to 0.6 V in size (Sivasubramani et al., VLSI Symposium 2007).", "limits": "There is no silicon channel, gate metal or fixed charge, and the layer was put at the interface by hand. The potentials have no explicit long-range electrostatics. PET-MAD's energies favour large dipoles more than r²SCAN's do, so it probably exaggerates differences between layers. The slab's free faces can set its gap. The melt's height is fixed by an assumed volume for each oxide, which the added thickness mostly repeats.", "note": "This is one small glass. Its step scatters from glass to glass by 0.6 to 1.2 V, depending on the layer, so only the mean of many is a prediction. A state's shares are as the DFT code divides it among the atoms, and another division would give other shares.", "zero_of_the_shifts": "The blank only adds HfO₂ to HfO₂, which should shift nothing, yet its vacuum step lies 0.26 ± 0.05 V from that of the stack with no layer, for an unknown cause. So the zero of these shifts is unsure by about that much, and those from the blank were mostly more negative than the measured ones.", "threshold_shift_of_all_cells_V": {"mean": -0.715, "standard_error": 0.079, "cells": 128, "mean_from_the_stack_with_no_layer": -0.45}, "r2SCAN": {"vacuum_step_hafnia_less_silica_eV": -2.734, "slab_gap_eV": 2.518, "highest_filled_state_shares": {"Si": 0.01, "O": 0.92, "Hf": 0.0, "Sc": 0.04, "Sr": 0.03}, "lowest_empty_state_shares": {"Si": 0.0, "O": 0.42, "Hf": 0.57, "Sc": 0.01, "Sr": 0.0}, "threshold_shift_V": 1.316, "largest_force_left_eV_per_angstrom": 0.731, "dopants": {"Sc": {"effective_coordination_number": 5.26, "oxygen_bond_angstrom": 2.114, "share_of_its_oxygens_on_Si": 0.52, "share_of_its_oxygens_on_Hf": 0.52}, "Sr": {"effective_coordination_number": 5.67, "oxygen_bond_angstrom": 2.597, "share_of_its_oxygens_on_Si": 0.71, "share_of_its_oxygens_on_Hf": 0.42}}, "Si_O_Si_bridges": 39, "oxygens_on_one_Si": 19, "O_O_bonds": 0}, "structure_from_the_learned_potentials": {"cell_angstrom": [10.5, 10.5, 29.0], "elements": "Si O O Si Si Si Si O O Si Si O Si O O O O O O Si O O Si O O O O Si O Si O Si O O O O O O Si O O O Si O Si O Si Si O Si O Si Si O O Si O O O O O O O Si O Si O O O O O O O O O Hf Hf Hf O O O Hf O Hf O Hf O Hf Hf Hf O O O Hf O O Hf Hf O O Hf Hf O O O Hf O O Hf O O Hf O O O O O Hf Hf O O Hf O O Hf O O Hf Hf O O O O O O O O O O O Hf O O O O O O Sc O Sc O O O O Sr Sr Sc O Sr Sc Sr O", "tags": "000110000011010101110110011001011111011101001111100011011110010010101010121212222212222122112112112121211122111211212122112212222111211211211122111111111111111111", "positions_angstrom": [[0.76, 0.581, 5.979], [4.452, 4.374, 8.145], [8.65, 3.185, 6.868], [3.035, 1.769, 14.279], [9.612, 3.68, 10.616], [4.683, 7.5, 6.679], [5.706, 1.906, 6.072], [0.191, 9.733, 6.686], [2.17, 0.05, 5.327], [8.631, 1.666, 6.279], [4.294, 4.841, 9.721], [2.574, 6.103, 15.993], [9.533, 9.768, 7.828], [0.192, 5.289, 13.811], [4.379, 6.017, 6.066], [9.438, 2.092, 10.141], [1.183, 1.844, 6.904], [0.093, 0.315, 11.788], [8.227, 4.568, 11.029], [7.23, 0.262, 12.47], [5.341, 3.475, 5.807], [5.269, 9.695, 9.216], [7.215, 5.829, 10.725], [3.704, 10.429, 7.582], [3.813, 7.754, 8.034], [8.098, 1.255, 16.302], [1.598, 8.079, 12.209], [9.352, 4.511, 7.472], [2.787, 3.875, 6.168], [9.684, 4.015, 13.759], [4.206, 8.718, 5.688], [4.001, 6.79, 16.333], [10.018, 10.046, 9.349], [5.091, 5.63, 16.611], [6.948, 9.445, 13.418], [4.278, 8.028, 15.3], [7.197, 1.58, 5.529], [4.081, 7.88, 10.817], [2.077, 4.256, 10.027], [5.666, 5.217, 10.478], [8.646, 0.603, 7.522], [3.52, 3.728, 10.685], [1.56, 3.396, 7.116], [2.054, 3.38, 8.661], [3.987, 8.652, 9.351], [8.142, 4.254, 14.286], [2.679, 8.793, 11.341], [4.26, 0.924, 11.634], [2.524, 9.307, 9.775], [7.62, 7.162, 7.827], [9.89, 1.242, 5.286], [4.726, 0.668, 8.612], [8.238, 6.872, 16.795], [4.073, 0.872, 15.197], [8.622, 8.436, 7.824], [9.57, 0.533, 10.572], [7.346, 6.744, 9.363], [4.177, 1.293, 10.025], [3.615, 1.945, 12.729], [9.582, 4.357, 9.068], [0.354, 4.46, 6.837], [8.027, 1.121, 13.602], [4.675, 0.869, 5.352], [4.265, 4.461, 6.521], [8.098, 10.484, 11.131], [3.661, 10.243, 5.956], [2.843, 5.696, 9.655], [8.454, 5.859, 7.243], [0.726, 4.235, 10.862], [5.608, 1.663, 7.689], [5.839, 0.965, 12.028], [6.298, 7.531, 6.94], [4.173, 7.705, 17.788], [6.54, 1.638, 23.712], [7.53, 8.647, 19.981], [5.102, 1.637, 22.186], [8.332, 3.309, 16.131], [10.358, 5.133, 22.182], [6.214, 10.386, 21.899], [8.985, 5.131, 23.65], [3.689, 6.893, 21.707], [10.352, 1.637, 22.183], [2.139, 9.964, 17.688], [5.1, 8.638, 22.192], [3.687, 10.39, 21.704], [7.688, 10.386, 23.284], [8.947, 3.377, 21.698], [3.336, 6.914, 19.578], [7.69, 6.885, 23.284], [7.691, 3.382, 23.282], [4.96, 2.95, 18.485], [7.891, 5.292, 16.755], [3.729, 8.642, 23.664], [0.893, 5.074, 18.326], [6.234, 9.786, 16.537], [8.94, 6.887, 21.699], [0.749, 8.626, 18.366], [3.22, 10.275, 19.537], [1.288, 8.638, 23.711], [10.083, 5.194, 19.967], [2.438, 6.887, 23.288], [8.883, 3.496, 19.527], [6.223, 3.385, 21.891], [9.75, 1.664, 19.996], [10.045, 8.548, 20.041], [3.33, 3.457, 19.491], [0.974, 3.385, 21.891], [6.546, 5.133, 23.712], [8.842, 10.348, 19.588], [1.717, 6.881, 18.194], [4.633, 0.085, 18.183], [2.439, 3.385, 23.285], [9.805, 9.897, 14.563], [6.278, 3.208, 16.177], [0.967, 6.887, 21.898], [4.746, 8.662, 20.066], [0.965, 10.388, 21.898], [8.5, 6.909, 19.655], [2.435, 10.388, 23.288], [8.981, 8.637, 23.654], [9.619, 6.967, 17.817], [6.093, 9.028, 18.534], [3.73, 1.638, 23.66], [3.696, 3.384, 21.703], [6.09, 4.603, 18.005], [6.215, 6.888, 21.9], [1.294, 5.134, 23.711], [10.352, 8.638, 22.184], [5.107, 5.134, 22.187], [10.075, 2.891, 14.978], [7.492, 2.947, 18.273], [2.214, 5.168, 19.912], [8.937, 10.388, 21.697], [7.511, 5.145, 19.584], [2.706, 1.611, 19.893], [6.541, 8.636, 23.714], [4.757, 5.296, 19.667], [7.314, 6.761, 12.015], [1.288, 1.64, 23.713], [7.066, 0.336, 18.898], [7.958, 10.025, 15.155], [2.122, 8.628, 19.934], [3.734, 5.136, 23.656], [8.981, 1.632, 23.657], [9.9, 3.696, 17.736], [9.875, 10.058, 17.918], [1.583, 1.104, 14.429], [10.26, 1.108, 13.524], [8.299, 7.849, 15.552], [4.097, 9.762, 16.284], [9.758, 3.114, 12.41], [3.031, 3.3, 14.793], [7.126, 7.32, 17.945], [4.048, 5.615, 13.522], [9.803, 7.676, 13.036], [5.263, 7.622, 12.966], [6.209, 1.482, 17.364], [2.058, 3.533, 17.945], [0.79, 1.541, 16.832], [2.38, 5.121, 14.262], [5.554, 3.829, 13.868], [3.564, 10.009, 12.07]]}, "structure_after_r2SCAN": {"cell_angstrom": [10.5, 10.5, 29.0], "elements": "Si O O Si Si Si Si O O Si Si O Si O O O O O O Si O O Si O O O O Si O Si O Si O O O O O O Si O O O Si O Si O Si Si O Si O Si Si O O Si O O O O O O O Si O Si O O O O O O O O O Hf Hf Hf O O O Hf O Hf O Hf O Hf Hf Hf O O O Hf O O Hf Hf O O Hf Hf O O O Hf O O Hf O O Hf O O O O O Hf Hf O O Hf O O Hf O O Hf Hf O O O O O O O O O O O Hf O O O O O O Sc O Sc O O O O Sr Sr Sc O Sr Sc Sr O", "tags": "000110000011010101110110011001011111011101001111100011011110010010101010121212222212222122112112112121211122111211212122112212222111211211211122111111111111111111", "positions_angstrom": [[0.76, 0.581, 5.979], [4.452, 4.374, 8.145], [8.65, 3.185, 6.868], [2.566, 2.324, 13.994], [9.647, 3.77, 10.605], [4.683, 7.5, 6.679], [5.706, 1.906, 6.072], [0.191, 9.733, 6.686], [2.17, 0.05, 5.327], [8.631, 1.666, 6.279], [4.318, 4.901, 9.69], [1.92, 6.819, 15.333], [9.533, 9.768, 7.828], [-0.362, 5.73, 13.494], [4.379, 6.017, 6.066], [9.616, 2.166, 10.159], [1.183, 1.844, 6.904], [-0.43, 0.211, 11.896], [8.256, 4.712, 10.99], [6.965, 0.655, 12.112], [5.341, 3.475, 5.807], [5.25, 9.724, 9.262], [7.206, 5.925, 10.717], [3.704, 10.429, 7.582], [3.813, 7.754, 8.034], [7.218, 1.891, 15.809], [1.6, 7.91, 12.181], [9.352, 4.511, 7.472], [2.787, 3.875, 6.168], [9.278, 4.369, 13.51], [4.206, 8.718, 5.688], [3.281, 7.523, 15.795], [9.946, 10.068, 9.378], [4.397, 6.418, 16.158], [6.779, 9.82, 13.01], [3.622, 8.762, 14.788], [7.197, 1.58, 5.529], [4.131, 7.89, 10.828], [2.108, 4.282, 9.999], [5.667, 5.248, 10.52], [8.646, 0.603, 7.522], [3.576, 3.783, 10.673], [1.56, 3.396, 7.116], [2.054, 3.38, 8.661], [3.976, 8.653, 9.353], [7.666, 4.558, 13.815], [2.694, 8.687, 11.344], [3.941, 1.003, 11.521], [2.469, 9.192, 9.785], [7.62, 7.162, 7.827], [9.89, 1.242, 5.286], [4.726, 0.668, 8.612], [7.511, 7.452, 16.294], [3.819, 1.807, 14.998], [8.622, 8.436, 7.824], [9.393, 0.624, 10.499], [7.274, 6.774, 9.332], [3.944, 1.283, 9.901], [3.05, 1.984, 12.459], [9.582, 4.357, 9.068], [0.354, 4.46, 6.837], [7.769, 1.512, 13.24], [4.675, 0.869, 5.352], [4.265, 4.461, 6.521], [7.777, 10.936, 10.735], [3.661, 10.243, 5.956], [2.86, 5.727, 9.63], [8.454, 5.859, 7.243], [0.773, 4.336, 10.854], [5.608, 1.663, 7.689], [5.504, 1.344, 11.927], [6.298, 7.531, 6.94], [3.381, 8.439, 17.262], [5.667, 2.351, 23.19], [6.679, 9.318, 19.46], [4.228, 2.35, 21.664], [7.641, 3.87, 15.714], [9.484, 5.845, 21.66], [5.341, 11.099, 21.378], [8.111, 5.844, 23.128], [2.815, 7.605, 21.185], [9.479, 2.349, 21.662], [1.33, 10.616, 17.207], [4.226, 9.351, 21.67], [2.813, 11.103, 21.182], [6.814, 11.098, 22.762], [8.073, 4.09, 21.177], [2.528, 7.614, 19.036], [6.817, 7.598, 22.763], [6.817, 4.095, 22.76], [4.125, 3.643, 17.922], [7.154, 5.897, 16.216], [2.855, 9.355, 23.142], [0.068, 5.814, 17.85], [5.528, 10.347, 16.006], [8.067, 7.6, 21.178], [-0.06, 9.306, 17.844], [2.424, 10.935, 18.991], [0.415, 9.35, 23.19], [9.242, 5.919, 19.493], [1.564, 7.6, 22.767], [8.042, 4.193, 19.028], [5.35, 4.098, 21.369], [8.908, 2.348, 19.5], [9.207, 9.223, 19.525], [2.527, 4.188, 18.945], [0.1, 4.097, 21.369], [5.672, 5.846, 23.19], [7.954, 11.034, 19.078], [0.951, 7.582, 17.601], [3.808, 0.711, 17.599], [1.566, 4.098, 22.764], [9.355, 10.534, 14.777], [5.556, 3.936, 15.67], [0.093, 7.6, 21.376], [3.91, 9.368, 19.549], [0.091, 11.101, 21.376], [7.678, 7.6, 19.143], [1.562, 11.101, 22.766], [8.107, 9.35, 23.133], [8.87, 7.57, 17.316], [5.281, 9.684, 17.95], [2.857, 2.35, 23.139], [2.822, 4.096, 21.181], [5.314, 5.231, 17.432], [5.342, 7.601, 21.379], [0.42, 5.847, 23.19], [9.478, 9.35, 21.662], [4.233, 5.847, 21.666], [9.55, 3.319, 14.805], [6.687, 3.576, 17.8], [1.37, 5.896, 19.412], [8.063, 11.1, 21.176], [6.685, 5.843, 19.031], [1.889, 2.304, 19.251], [5.667, 9.349, 23.193], [3.917, 5.981, 19.202], [7.313, 6.97, 11.915], [0.414, 2.353, 23.191], [6.206, 0.997, 18.344], [7.41, 10.588, 14.851], [1.284, 9.31, 19.42], [2.86, 5.849, 23.135], [8.107, 2.344, 23.135], [9.119, 4.367, 17.318], [9.02, 10.733, 17.458], [1.319, 1.383, 14.458], [9.946, 1.421, 13.461], [7.618, 8.358, 15.006], [3.215, 10.479, 15.716], [9.686, 3.304, 12.334], [2.326, 3.895, 14.006], [6.42, 8.004, 17.397], [3.801, 6.081, 13.192], [9.415, 8.04, 12.838], [5.351, 7.839, 13.061], [5.312, 2.133, 16.694], [1.294, 4.335, 17.401], [0.151, 2.244, 16.673], [1.943, 5.916, 13.536], [4.964, 4.097, 13.173], [3.444, 10.017, 12.025]]}, "run_times": ["melt and quench of 2 cells with the learned potential PET-MAD, 64 runs (162 atoms): 1,805 to 4,701 s each on 4 vCPUs (AMD EPYC, Intel Xeon).", "r²SCAN relaxation, 128 runs (162 atoms): 118 to 1,779 s each on 16 vCPUs (AMD EPYC, Intel Xeon).", "HSE06 single point, 4 runs (162 atoms): 430 to 992 s each on 16 vCPUs (AMD EPYC, Intel Xeon)."]}